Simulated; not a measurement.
{"material": "amorphous Si₂₃As₁₇Te₆₀", "family": "selector and phase-change alloys", "design": {"base": "Te", "second": "Si", "second_percent": 23, "third": "As", "third_percent": 17, "fourth": null, "fourth_percent": 0}, "nominal_atomic_percent": {"As": 17.0, "Si": 23.0, "Te": 60.0}, "method": "One cell of this glass, which learned potentials quenched from the melt and DFT then relaxed. One cell's values scatter about the glass's. The melts were cooled under a load, which was chosen to bring six trial glasses near their measured densities. So fast a quench leaves more disorder than a real glass has, and the composition may really crystallise or unmix. VASP then calculated the cells in r²SCAN+rVV10 at one k-point, without spin. A cell counts as relaxed if no force is over 0.15 eV/Å. A learned potential proposes how the ions follow a strain or a field, and directions in which it slides are pinned. That can leave one cell's modulus a fifth too high. The moduli are Voigt's averages, an upper bound. Neighbours are counted within 0.4 Å of the sum of their covalent radii but not across four-membered rings, and their means are over the atoms. The mean bond length averages each kind of bond's median. The formation energy is from the elements' crystals and molecules, whose runs had their own cutoff and k-meshes, with no correction. The electrons' responses are plain r²SCAN's. The spectrum is of independent electrons on a finer mesh, with the empty bands raised by HSE06's shift. Tauc's line is fitted where α is 100,000 to 400,000 per cm. The index is at 1550 nm, from that spectrum alone. The index leaves out the defects' absorption, below the Tauc gap or under 0.25 eV in r²SCAN. A nearly gapless cell's index can be a fifth from the others'.", "check_against_measurements": {"summary": "Against measurements on chalcogenide films and glasses, this method's mean error, and its root-mean-square error in a change, were: density 3% low and 4% (32 cases, and 1 with no value); Young's modulus 14% low and 20% (32 cases); index 7% high and 11% (18 cases); dielectric constant κ 4% high and 24% (8 cases, and 2 with no value); Tauc gap 22% low and 29% (27 cases). Over amorphous materials of all sorts, they were 1% high and 2% for 50 bond lengths, and 1% high and 13% for 53 coordination numbers. Between like materials the Tauc gap did no better than predicting no change. There were too few cases to judge dielectric constant κ. No formation energy or thermal conductivity was compared.", "properties": {"density": {"bar": "met", "least_change_taken_as_resolved": "10%"}, "Young's modulus": {"bar": "missed, with an error in a change of 20%, against a bar of 13% and 44% for predicting no change", "least_change_taken_as_resolved": "22%"}, "refractive index": {"bar": "missed, with an error in a change of 11%, against a bar of 3.5% and 22% for predicting no change", "least_change_taken_as_resolved": "13%"}, "mean bond length": {"bar": "missed, with an error in a change of 2.7% among films, against a bar of 2% and 22% for predicting no change", "least_change_taken_as_resolved": "4%"}, "mean coordination number": {"bar": "missed, with an error in a change of 13% (15% among films), against a bar of 10% and 69% for predicting no change", "least_change_taken_as_resolved": "17%"}}, "failed": {"Tauc gap, between like materials": "an error in a change of 29%, against a bar of 9% and 24% for predicting no change"}}, "atoms_in_the_cell": {"As": 18, "Si": 24, "Te": 62}, "density_g_per_cm3": 4.635, "youngs_modulus_gpa": 17.94, "mean_coordination": 2.654, "mean_bond_length_angstrom": 2.554, "formation_energy_ev_per_atom": 0.045, "refractive_index": 3.283, "tauc_gap_ev": 0.897, "bulk_modulus_gpa": 15.127, "shear_modulus_gpa": 6.887, "hse06_gap_between_levels_at_gamma_ev": 0.896, "failures": ["It gave no response to a field. The electrons didn't reach self-consistency."], "structure_from_the_learned_potential": {"cubic_cell_side_angstrom": 15.177, "positions_angstrom": {"As": [[12.5, 8.188, 10.51], [4.283, 5.816, 7.598], [0.663, 8.39, 12.719], [3.051, 2.015, 7.774], [9.07, 1.399, 12.322], [12.266, 7.847, 14.431], [13.239, 10.788, 2.213], [12.159, 1.387, 1.71], [1.459, 9.489, 4.022], [11.358, 0.739, 13.087], [6.485, 9.401, 6.537], [2.875, 0.39, 10.004], [8.152, 12.649, 5.383], [8.529, 15.068, 5.981], [11.635, 2.6, 14.789], [7.022, 6.34, 4.733], [13.1, 13.221, 2.802], [4.757, 10.667, 5.264]], "Si": [[11.711, 3.0, 8.377], [5.719, 10.771, 12.852], [7.576, 0.084, 3.826], [8.38, 3.727, 2.304], [7.072, 5.705, 2.414], [14.349, 2.325, 1.979], [14.536, 8.53, 14.7], [7.263, 11.536, 7.274], [5.254, 6.062, 11.04], [4.034, 1.352, 13.517], [6.144, 9.15, 0.958], [5.327, 14.749, 12.76], [12.72, 6.725, 12.338], [9.829, 5.472, 7.471], [0.047, 12.02, 9.49], [1.547, 14.759, 1.156], [10.798, 12.674, 3.038], [4.843, 14.456, 6.046], [9.323, 7.109, 11.002], [9.335, 5.777, 5.199], [14.471, 5.355, 1.363], [12.882, 14.651, 8.641], [14.382, 9.489, 11.15], [12.896, 14.478, 0.777]], "Te": [[5.767, 3.182, 13.52], [3.072, 5.34, 3.854], [3.465, 1.182, 0.76], [8.992, 7.575, 8.546], [10.436, 9.265, 11.748], [0.82, 3.241, 7.426], [11.097, 13.515, 10.095], [14.04, 12.798, 7.4], [12.352, 5.221, 7.37], [9.193, 3.306, 8.609], [4.742, 5.049, 1.631], [1.299, 12.113, 4.149], [6.512, 2.124, 2.858], [12.087, 6.061, 1.11], [9.202, 14.444, 2.106], [14.982, 14.713, 14.496], [7.147, 11.462, 1.07], [4.808, 8.778, 3.027], [12.237, 1.076, 6.833], [10.829, 5.147, 11.769], [15.115, 5.94, 12.12], [3.889, 5.159, 12.934], [8.077, 11.102, 13.669], [7.487, 0.032, 13.981], [1.978, 5.39, 8.872], [14.322, 4.25, 3.619], [2.442, 15.119, 6.348], [0.618, 0.678, 3.225], [14.485, 10.995, 15.097], [9.135, 3.478, 15.093], [13.813, 11.911, 11.601], [8.315, 11.477, 9.529], [3.653, 7.794, 10.236], [10.535, 7.971, 4.802], [5.911, 10.092, 10.393], [2.893, 8.996, 6.205], [0.843, 7.329, 1.192], [7.291, 6.656, 12.422], [10.617, 10.616, 1.597], [5.507, 15.089, 10.296], [11.154, 13.611, 14.367], [5.817, 4.404, 9.208], [14.535, 0.484, 10.237], [4.561, 8.942, 14.17], [0.589, 9.607, 9.04], [2.07, 1.842, 12.049], [6.391, 1.008, 7.011], [4.47, 3.876, 5.75], [7.824, 8.815, 4.232], [8.108, 7.479, 0.932], [5.387, 13.931, 3.661], [9.01, 0.136, 10.011], [4.879, 12.405, 7.552], [12.889, 2.735, 10.632], [4.172, 12.66, 13.552], [0.433, 6.825, 6.353], [14.29, 8.856, 5.011], [0.072, 3.431, 15.08], [10.252, 3.747, 3.992], [2.288, 12.923, 10.108], [10.729, 12.198, 5.524], [2.57, 12.488, 1.694]]}}, "structure_relaxed_by_dft": {"cubic_cell_side_angstrom": 15.268, "positions_angstrom": {"As": [[12.623, 8.211, 10.514], [4.322, 5.803, 7.552], [0.697, 8.395, 12.773], [3.076, 1.945, 7.887], [9.113, 1.375, 12.485], [12.373, 7.969, 14.473], [13.445, 10.881, 2.218], [12.212, 1.353, 1.73], [1.392, 9.647, 4.053], [11.423, 0.754, 13.192], [6.496, 9.47, 6.501], [2.907, 0.313, 10.063], [8.208, 12.737, 5.414], [8.583, 15.154, 6.004], [11.685, 2.604, 14.928], [6.972, 6.345, 4.759], [13.24, 13.313, 2.816], [4.783, 10.711, 5.156]], "Si": [[11.792, 3.054, 8.481], [5.789, 10.887, 12.995], [7.64, 0.083, 3.83], [8.381, 3.737, 2.319], [7.061, 5.714, 2.424], [14.398, 2.322, 1.982], [14.662, 8.58, 14.761], [7.269, 11.612, 7.283], [5.371, 6.102, 10.994], [4.1, 1.365, 13.606], [6.119, 9.171, 1.003], [5.399, 14.865, 12.839], [12.8, 6.788, 12.399], [9.814, 5.479, 7.526], [0.026, 12.145, 9.626], [1.533, 14.877, 1.175], [10.905, 12.769, 3.045], [4.881, 14.528, 6.045], [9.408, 7.164, 11.047], [9.263, 5.733, 5.27], [14.518, 5.4, 1.32], [12.962, 14.781, 8.683], [14.514, 9.497, 11.207], [12.976, 14.549, 0.776]], "Te": [[5.811, 3.249, 13.621], [3.08, 5.302, 3.858], [3.404, 1.26, 0.745], [9.088, 7.63, 8.59], [10.562, 9.323, 11.741], [0.866, 3.192, 7.671], [11.035, 13.525, 9.773], [14.143, 12.891, 7.506], [12.341, 5.278, 7.399], [9.259, 3.329, 8.734], [4.725, 5.034, 1.635], [1.389, 12.279, 4.264], [6.53, 2.109, 2.857], [12.146, 6.138, 1.021], [9.237, 14.473, 2.083], [15.064, 14.827, 14.597], [7.207, 11.448, 1.167], [4.766, 8.709, 3.054], [12.382, 1.177, 6.899], [10.905, 5.189, 11.847], [15.188, 5.955, 12.212], [3.96, 5.161, 12.843], [8.159, 11.029, 13.876], [7.64, 15.06, 13.996], [2.082, 5.435, 8.971], [14.274, 4.294, 3.572], [2.469, 15.174, 6.39], [0.647, 0.749, 3.248], [14.609, 11.059, 15.138], [9.198, 3.559, 15.201], [13.881, 11.893, 11.717], [8.28, 11.559, 9.555], [3.773, 7.838, 10.158], [10.515, 7.867, 4.755], [5.931, 10.19, 10.54], [2.889, 9.061, 6.177], [0.813, 7.366, 1.215], [7.353, 6.739, 12.44], [10.83, 10.651, 1.653], [5.521, 15.201, 10.355], [11.225, 13.696, 14.441], [5.953, 4.467, 9.139], [14.535, 0.502, 10.362], [4.57, 9.051, 14.269], [0.714, 9.745, 9.125], [2.166, 1.828, 12.07], [6.43, 0.984, 7.037], [4.475, 3.839, 5.741], [7.854, 8.787, 4.229], [8.088, 7.492, 0.937], [5.45, 14.019, 3.651], [9.145, 0.218, 10.096], [4.861, 12.45, 7.517], [12.98, 2.835, 10.742], [4.293, 12.799, 13.736], [0.313, 7.206, 6.816], [14.348, 9.083, 5.151], [0.032, 3.454, 15.168], [10.175, 3.696, 4.083], [2.286, 12.918, 10.238], [10.786, 12.343, 5.558], [2.586, 12.637, 1.786]]}}, "run_times": ["melt and quench on a learned NEP in LAMMPS, and an anneal on PET-MAD-S 1.6, 6 runs (96 to 104 atoms): 950 to 1,128 s each on 4 vCPUs (AMD EPYC).", "r²SCAN+rVV10 relaxation in VASP, 6 runs (96 to 104 atoms): 577 to 1,228 s each on 16 vCPUs (AMD EPYC, Intel Xeon).", "a step, with no result, 4 runs: 201 to 9,457 s each on 16 vCPUs (AMD EPYC).", "r²SCAN+rVV10 elastic constants in VASP, 6 runs (96 to 104 atoms): 815 to 1,441 s each on 16 vCPUs (AMD EPYC, Intel Xeon).", "HSE06 levels in VASP, 4 runs (96 to 104 atoms): 141 to 265 s each on 16 vCPUs (AMD EPYC, Intel Xeon).", "r²SCAN optical spectrum in VASP, 4 runs (96 to 104 atoms): 515 to 1,020 s each on 16 vCPUs (AMD EPYC, Intel Xeon)."]}